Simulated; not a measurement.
{"formula": "Ag2TeSeS2", "space_group": "Cc", "property": "refractive index and optical absorption", "method": {"name": "r²SCAN+rVV10 by independent particles, moved to HSE06's gap, without excitons, local fields, phonons or spin–orbit coupling", "program": "dft", "known_error": "In our tests on 54 crystals with direct gaps over 1.2 eV, it missed the refractive index measured below the gap by 3% on average, while Abbe numbers were about a quarter too high, and absorption near the edge was often only half the measured."}, "notes": ["Local fields, which are strong in a molecule or a molecular ion, would lower the index most along its bonds, and can halve the birefringence. If p, d or f levels of Te form a band edge, spin–orbit coupling mixes them, which can brighten a weak or forbidden transition, though not one that parity forbids.", "The onsets share the error of HSE06's gap. In our tests on 80 compounds of Cu or Ag, HSE06 missed the measured gap by 0.35 eV on average, and was usually too narrow.", "The remaining notes are on the crystal's structure and ground state.", "r²SCAN+rVV10 puts Cu's and Ag's filled d levels too high, so such a compound's gap is typically 0.6 to 1.1 eV too narrow, and can close."], "caution": "Some of these results are doubtful; see the notes after them.", "values": {"refractive_index_at_long_wavelengths": 3.03, "electronic_permittivity": 9.2, "refractive_index_at_589_nm": 3.91, "refractive_index_at_589_nm_by_polarisation": {"nearly perpendicular to the ab plane": 3.61, "at 3° from a": 3.99, "along b": 4.11}, "birefringence_at_long_wavelengths": 0.218, "birefringence_at_589_nm": 0.504, "abbe_number": null, "onset_of_direct_absorption_at_1_per_μm_eV": 2.05, "onset_above_band_gap_eV": 0.16, "onset_of_direct_absorption_at_10_per_μm_eV": 2.28, "direct_absorption_at_589_nm_per_μm": 2.7, "efficiency_of_an_ideal_solar_cell_0.5_μm_thick_by_direct_absorption_percent": 20.6}, "structure": {"cell": {"a": 6.914, "b": 11.698, "c": 7.615, "beta": 113.77}, "sites": [["Ag", "4a", 0, 0.0663, 0], ["Ag", "4a", 0.0066, 0.2803, 0.4953], ["Te", "4a", 0.0223, 0.4003, 0.9991], ["Se", "4a", 0.2694, 0.116, 0.6681], ["S", "4a", 0.2272, 0.2358, 0.1386], ["S", "4a", 0.2601, 0.4576, 0.698]], "relaxed_in": "r²SCAN+rVV10", "starting_structure": "a calculated one from the Open Quantum Materials Database"}, "ground_state": {"method": "r²SCAN+rVV10", "program": "dft", "energy_above_hull_meV_per_atom": 4, "magnetic_order": "none"}, "notes_on_the_results": {"notes": ["Every transition is moved up by 0.65 eV, which makes the least direct gap 1.89 eV, as in HSE06. That is also its band gap.", "The transition across r²SCAN+rVV10's least direct gap, at Γ, is weak: its Kane energy 2|p|²/m is 0.02 eV, as a mean over polarisations. The first transition at that point whose mean Kane energy is 1 eV or more lies 0.45 eV higher.", "The polarisations' onsets lie close together: their spread, from where one reaches 1 per μm to where all do, is 0.06 eV.", "Up to 9 eV, the mean ε₂, smoothed by 0.1 eV, has peaks of 10 at 3.0 eV and 7.5 at 6.0 eV.", "Light of 589 nm lies above the direct gap, so the index there is the real part of a complex one, which we haven't tested and which can change fast with the wavelength. The mean index rises by 0.4095 from 656 to 486 nm, for an Abbe number of 7.1, which doesn't count, since the crystal absorbs at or near those wavelengths.", "Sunlight (AM1.5G) offers 17.3 mA/cm² above the band gap of 1.89 eV, of which a film 500 nm thick on a mirror, with no reflection at its front, absorbs 14.1. With only the radiative loss of a perfect absorber with that gap, a film's efficiency would be 20.6%.", "Spin–orbit coupling, which is left out, narrows the band gap by 0.09 eV, but hardly changes the least direct one."]}, "run_times": {"this_property": ["HSE06 single point with band energies (12 atoms, 63 k-points, bands at 5 k-points): 44 s on 16 vCPUs (AMD EPYC).", "r²SCAN+rVV10 single point with independent-particle optics (12 atoms, 63 k-points, 135 bands, k·p interpolation between the k-points): 92 s on 4 vCPUs (AMD EPYC).", "r²SCAN+rVV10 single point with independent-particle optics (12 atoms, 63 k-points, 1 k-point for the optics, 18 empty bands): 60 s on 4 vCPUs (AMD EPYC).", "Together these used 22 vCPU-minutes."]}}